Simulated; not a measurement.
{"formula": "MnV2Cl6", "space_group": "C2/m", "property": "magnetic ground state among collinear orders", "method": {"name": "r²SCAN+U+rVV10 (U = 1.7 eV on Mn and 1 eV on V)", "program": "dft", "known_error": "On oxides and halides with a U in our tests, it told rightly whether a magnet has a net moment or is an antiferromagnet in 158 of 184, missed measured ordered moments by 0.3 μB on average, and gave an order to 10 of 11 that really have none. Its competing phases and elements may have used any of our builds. Put on one zero, their energies agreed within 0.13 meV per atom in nine of ten, but about one magnetic run in fifty ended in another state."}, "notes": ["The moments are spins alone, and a site's is that within a sphere whose radius is about 0.4 of its atom's shortest bond.", "A label such as Cl3 counts that element's sites, in the structure's order.", "In our tests on five chlorides and bromides, the gap in r²SCAN with a U was up to 1.5 eV too narrow."], "caution": "Some of these results are doubtful; see the notes after them.", "structure": {"cell": {"a": 15.585, "b": 3.648, "c": 7.152, "beta": 102.83}, "sites": [["Mn", "2a", 0, 0, 0], ["V", "4i", 0.3323, 0, 0.6635], ["Cl", "4i", 0.167, 0, 0.097], ["Cl", "4i", 0.1685, 0, 0.5755], ["Cl", "4i", 0.4966, 0, 0.7527]], "relaxed_in": "r²SCAN+U+rVV10 (U = 1.7 eV on Mn and 1 eV on V)", "starting_structure": "a calculated one from the Alexandria database"}, "values": {"magnetic_order": "antiferromagnetic", "kind_of_order_is_decided_in_this_method": true, "net_moment_μB_per_formula_unit": 0.0, "site_moments_μB": {"Mn": [4.48, -4.48], "V": [2.48, -2.48], "Cl3": [0.05, -0.05]}, "list_of_orders": [{"order": "the ground state's order (spins opposed in half of the V–V pairs at 3.65 Å, 1/3 of the Mn–V pairs at 6.15 Å and 1/3 of the V–V pairs at 6.15 Å)", "energy_meV_per_magnetic_atom": -14.2}, {"order": "spins opposed in half of the V–V pairs at 3.65 Å, 2/3 of the Mn–V pairs at 6.15 Å and 2/3 of the V–V pairs at 6.15 Å", "energy_meV_per_magnetic_atom": -14.1}, {"order": "spins opposed in 3/4 of the V–V pairs at 3.65 Å, 1/3 of the Mn–V pairs at 6.15 Å and 1/3 of the V–V pairs at 6.15 Å", "energy_meV_per_magnetic_atom": -13.0}, {"order": "Mn opposed to V (spins opposed in none of the V–V pairs at 3.65 Å, all of the Mn–V pairs at 6.15 Å and none of the V–V pairs at 6.15 Å)", "energy_meV_per_magnetic_atom": -7.4}, {"order": "parallel spins", "energy_meV_per_magnetic_atom": 0}]}, "ground_state": {"method": "r²SCAN+U+rVV10", "program": "dft", "energy_above_hull_meV_per_atom": 1}, "notes_on_the_results": {"notes": ["By their coarse meshes of k-points, the list's energies can be several meV off.", "Spins are opposed in all of the V–V pairs at 3.56 Å and in all of the Mn–V pairs at 3.63 Å. The spins form alternating (001) layers, 2.3 Å apart.", "This is the lowest state found from 18 collinear starts. The list's distances and energies, per Mn or V atom, are from rougher runs with fewer k-points, on the structure relaxed from parallel spins. With the two compared states relaxed and with the full k-points, this state lies 19.0 meV per Mn or V atom below parallel spins. In rougher runs, whose k-points may differ, another magnetic order lies only 1.3 meV per Mn or V atom above the one that is given, and has a gap in r²SCAN+U+rVV10 that is about 0.4 eV wider. The list leaves out further states, from −12.9 up."]}}